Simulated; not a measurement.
{"formula": "FePt4", "space_group": "R-3m", "property": "magnetocrystalline anisotropy and orbital moments", "method": {"name": "r²SCAN with spin–orbit coupling, in the projected form, by second variation, summed by tetrahedra", "program": "dft", "known_error": "On 20 ferromagnetic metals in our tests, given their measured structures and orders, it had the measured easy direction for 16 and the anisotropy constant within a factor of two for 10, but another order can reverse its sign. r²SCAN has no unique form for spins that can tilt. On 60 random magnets with small cells, in the DFT code but with smearing, older PAW data and coarser k-meshes, the spin–orbit part in its multicollinear form, which we trust less, differed from the projected form's by a median of 21%, and had the other sign for 6. In the projected form, second variation came within 10% of self-consistent runs for 56 of the 58 of those that had both."}, "notes": ["With so heavy an element, second variation can be a third off a self-consistent result.", "The anisotropy is for 0 K, and includes the dipolar energy. We haven't tested the orbital moments against measurements.", "An element's sites are numbered as they come in the structure.", "The remaining notes are on the crystal's structure and ground state.", "Another structure of this formula, one from Alexandria in space group I4/m, lies 47 meV per atom below the crystal.", "r²SCAN puts the magnetic metals Cr, Fe and Co too low in energy beside many of their compounds, so one that has been made can seem unstable, most of all where that element is among its competing phases.", "r²SCAN can give a metal moments that are too large, or that the real one lacks, and can choose the wrong order."], "structure": {"cell": {"a": 2.754, "c": 33.817}, "sites": [["Fe", "3a", 0, 0, 0], ["Pt", "6c", 0, 0, 0.2014], ["Pt", "6c", 0, 0, 0.3948]], "relaxed_in": "r²SCAN", "starting_structure": "a guess, made by putting other elements into another crystal's structure, and relaxing or resizing it with learned potentials"}, "values": {"anisotropy_constant_MJ_per_m3": -2.2, "anisotropy_energy_meV_per_magnetic_atom": -1.0, "easy_plane_at_right_angles_to": "c", "direction_is_clear_of_the_k_point_error": true, "field_that_turns_it_out_of_the_plane_T": 8.5, "spin_magnetisation_T": 0.65, "orbital_moments_μB": {"spins along c": {"Fe": 0.081, "Pt1": 0.015, "Pt2": 0.068}, "spins along a": {"Fe": 0.06, "Pt1": 0.011, "Pt2": 0.077}}}, "ground_state": {"method": "r²SCAN", "program": "dft", "energy_above_hull_meV_per_atom": 112, "magnetic_order": "ferromagnetic"}, "notes_on_the_results": {"notes": ["Spin–orbit coupling is added to the collinear state by second variation. In r²SCAN the spin moments within atomic spheres are Fe 3.30, Pt1 0.09, Pt2 0.38 μB. The magnetic atoms are taken to be those of Fe.", "The spins lie in the plane at right angles to c. Along c they cost 1.02 meV per magnetic atom more, so K = −2.20 MJ/m³, to within about 0.33 from the k-points and how they are summed.", "In meV per magnetic atom, the energy along a less that along c is made of −0.59 from spin–orbit coupling in second variation with smearing, −0.28 from removing the smearing and −0.15 from the dipolar fields between the atoms (without a sample's shape). Half the change in each element's spin–orbit energy is Fe −0.52, Pt +0.01. That splits what two elements cause together equally between them, and would add up to the first part if second order were exact.", "Orbital moments are means over a site's atoms, projected on orthogonalised (Löwdin) atomic orbitals, in second variation, and positive where parallel to the atom's spin.", "As a magnet it has no easy axis, and so no magnetic hardness.", "The dipolar part is summed over the spin density of the run without spin–orbit coupling. It leaves out each atom's field on itself, taking an atom to be all the points that lie nearest to it.", "In its projected form, r²SCAN sees the spin density only along the direction that is being tested, so a tilt of the spins away from that direction has no exchange field.", "The finest k-mesh has 18,225 points. The directions' energies are summed on it by tetrahedra, which have no smearing but converge more slowly with the k-mesh. The density, the spin and orbital moments and the elements' shares have a Gaussian smearing of 0.1 eV. The PAW data and the cutoff, of 627 eV, are the defaults of the DFT code."]}, "run_times": {"this_property": ["r²SCAN single point (5 atoms, 675 k-points, spin-polarised): 23 s on 4 vCPUs (Intel Xeon).", "NumPy and SciPy, dipolar sum over the spin density: 4 s on 4 vCPUs (Intel Xeon).", "r²SCAN single point with force-theorem magnetic anisotropy, continued from the converged state, 2 runs (5 atoms, 675 k-points, spin-polarised): 3.5 min (5,400-point k-mesh for the non-self-consistent bands) and 7.6 min (18,225-point k-mesh for the non-self-consistent bands) on 4 vCPUs (Intel Xeon).", "Together these used 46 vCPU-minutes."]}}